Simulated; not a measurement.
{"formula": "Ca2LaRuO6", "space_group": "P2_1/c", "property": "Mössbauer parameters", "of": {"nucleus": "99Ru"}, "method": {"name": "r²SCAN", "program": "dft", "known_error": "In our tests its isomer shifts missed 11 measured ones by 0.06 mm/s on average, of a range of 1.9."}, "notes": ["The parameters are for atoms at rest. Velocities are for the γ ray of 89.4 keV. The coupling is eQVzz, for the excited level's tabulated quadrupole moment Q of +231 mb (Stone, IAEA, INDC(NDS)-0833, 2021).", "The hyperfine field rests on the calculated magnetic order, leaves out its orbital and dipolar parts, which can be as large, and isn't given as a value. In our tests on two oxides, with parallel spins, it was 0.9 and 2.9 times the measured one.", "The isomer shift is against Ru metal, from the density at the nucleus by a straight line that is fitted to the measured shifts of 11 sites. Four of those are complex ions, which we calculated in salts of our own choice. We haven't compared this nucleus's calculated couplings with measured ones.", "The gradients are those of the magnetic state, whose order, uneven filling of the orbitals or slight distortion can give a site a gradient or an asymmetry that the structure's symmetry forbids.", "The gradient at Ru depends on how its open d shell is filled, which spin–orbit coupling, left out here, can change. In our tests on four salts of Fe with nearly degenerate d orbitals, the splittings were mostly 1.6 to 3 times too large.", "The remaining notes are on the crystal's structure and ground state.", "r²SCAN can choose the wrong magnetic order, or give one to a crystal that really has none."], "caution": "The crystal's structure or ground state is in some doubt; see the notes after the results.", "values": {"sites": {"Ru": {"isomer_shift_mm_per_s": 0.05, "quadrupole_coupling_mm_per_s": -0.21, "Vzz_1e21_V_per_m2": -2.65, "asymmetry": 0.7, "Vzz_axis": "towards a neighbouring O", "contact_hyperfine_field_T": null}}}, "structure": {"cell": {"a": 5.597, "b": 5.959, "c": 9.906, "beta": 124.62}, "sites": [["Ca", "4e", 0.2504, 0.0525, 0.736], ["La", "2a", 0, 0, 0], ["Ru", "2d", 0.5, 0, 0.5], ["O", "4e", 0.1571, 0.0733, 0.2791], ["O", "4e", 0.2567, 0.6701, 0.0454], ["O", "4e", 0.4196, 0.228, 0.0834]], "relaxed_in": "r²SCAN", "starting_structure": "a guess, made by putting other elements into a known structure and scaling its cell"}, "ground_state": {"method": "r²SCAN", "program": "dft", "energy_above_hull_meV_per_atom": 83, "magnetic_order": "antiferromagnetic"}, "notes_on_the_results": {"notes": ["At Ru the calculation gives a contact hyperfine field of size 50.5 T.", "By Löwdin's projections, Ru's d orbitals hold 5.92 electrons, and dxy + dx²−y² − (dxz + dyz)/2 − dz² is +0.01, with z along the axis of Vzz. These counts move charge from anions to cations, so they compare only between sites with like neighbours, and to about 0.03 electron. A positive imbalance makes Vzz more positive, but uneven p orbitals, which aren't counted, often outweigh it.", "The remaining notes are on the crystal's structure and ground state.", "The crystal lies 83 meV per atom above another structure of this formula, one from the Materials Project in space group Pc.", "Without a U, the gap in r²SCAN of a compound with moments on an open d shell can be several times too narrow.", "The ground state leaves out spin–orbit coupling, which is strong on Ru, and can change or remove the moments, and with them the order and any gap."]}, "run_times": {"this_property": ["r²SCAN single point with electric field gradients (40 atoms, 80 k-points, spin-polarised): 91 s on 16 vCPUs (Intel Xeon).", "r²SCAN single point (40 atoms, 80 k-points, spin-polarised): 64 s on 16 vCPUs (AMD EPYC).", "Together these used 41 vCPU-minutes."]}}